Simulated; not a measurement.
{"formula": "TaRh3", "space_group": "Pm-3m", "property": "relaxed structure and ground state", "method": {"name": "revPBE+D3", "program": "dft", "in_general": "The crystal is relaxed with density functional theory in a plane-wave PAW code, using revPBE+D3, with spin. That is revPBE, a GGA functional, with the D3(BJ) correction for dispersion forces. DFT starts from a learned potential's guess (PET-MAD or PET-OMat) where that lies near the starting structure, and from the starting structure too where the guess goes far. A few collinear magnetic orders are tried wherever a moment survives, and the relaxation keeps the starting symmetry unless such an order lowers it. All this is at 0 K, for perfectly ordered crystals, without zero-point energy, spin–orbit coupling or a Hubbard U."}, "values": {"volume_Å3_per_atom": 14.15, "density_g_per_cm3": 14.37, "formation_energy_eV_per_atom": -0.633, "band_gap_eV": 0.0, "magnetic_order": "none"}, "structure": {"cell": {"a": 3.839}, "sites": [["Ta", "1a", 0, 0, 0], ["Rh", "3c", 0, 0.5, 0.5]], "relaxed_in": "revPBE+D3", "starting_structure": "a measured one from the Crystallography Open Database", "before_relaxation": {"space_group": "Pm-3m", "cell": {"a": 3.86}, "sites": [["Ta", "1a", 0, 0, 0], ["Rh", "3c", 0, 0.5, 0.5]]}}, "measured": ["Measured at an unlisted temperature: a = 3.860 Å (Transactions of the American Institute of Mining, Metallurgical and Petroleum Engineers 215, 976, 1959; COD 1537859). The relaxed volume is 1.6% smaller."], "notes_on_the_results": {"notes": ["Relaxed TaRh₃: space group Pm-3m, 4 atoms in the primitive cell, 14.15 Å³ per atom, 14.37 g/cm³", "Neighbours: Ta has 12 Rh at 2.71 Å [cuboctahedron]. Rh has 4 Ta at 2.71 Å and 8 Rh at 2.71 Å [cuboctahedron]. The shortest Ta–Ta distance is 3.84 Å.", "Formation energy: −0.633 eV per atom, from bcc Ta (space group Im-3m) and fcc Rh (space group Fm-3m).", "Magnetism: no moments. No lower state came from starting with parallel spins.", "Band gap (revPBE+D3): none, so it is a metal. The density of states at the Fermi level, averaged over about 0.1 eV, is 0.49 per eV per atom."]}, "run_times": {"this_calculation": ["revPBE+D3 single point, 4 runs (4 atoms): from 4 s (9×9×9 k-mesh, spin-polarised, light settings) to 5 s (256 k-points, spin-polarised) on 4 vCPUs, summing to 17 s.", "revPBE+D3 relaxation, 2 runs (4 atoms): 6 s (686 k-points, 5 steps) and 10 s (3,456 k-points, 4 steps) on 4 vCPUs.", "revPBE+D3 single point with band energies (4 atoms, 686 k-points, bands at 140 k-points): 6 s on 4 vCPUs (AMD EPYC).", "s-dftd3, D3 dispersion energies at several volumes (4 atoms): 1 s on 4 vCPUs (AMD EPYC).", "Together these used 2.7 vCPU-minutes."]}}